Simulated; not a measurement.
{"material": "amorphous HfO₂ on InAs", "family": "amorphous insulators on silicon, germanium and other cubic channels", "design": {"channel": "InAs", "host": "Hf", "guest": null, "share": 0.1, "nitrogen": 0}, "what": "one periodic stack of amorphous HfO₂ and InAs(001), with two interfaces", "formula": "Hf50In48As40O112", "method": "A stack is periodic, with two abrupt interfaces on InAs(001), and has no native oxide, interlayer, hydrogen or fixed charge. Both of the channel's faces end in In. The insulator has just enough extra anions to take the electrons of the faces' cut bonds. The insulator was melted and quenched between the faces by the learned potential PET-MAD, with every mass set to 25 u, under restraints that keep the channel whole, its back bonds free of anions, the anions apart and the film unpolarised. Then r²SCAN relaxed it for up to about eight steps at one k-point, with the channel's inner planes held, and lined up the two sides by the potentials at their atoms. The insulator's edges are medians over 6 cells of the glass alone, which PET-MAD quenched and r²SCAN relaxed. They are from PBE0 with 1/ε∞ of exact exchange, in one snapshot of PET-MAD's zero-point and 300 K vibrations. The channel's edges are HSE06's at r²SCAN's lattice, with the valence edge raised as spin–orbit coupling raises r²SCAN's. The code is our DFT code, but for the channel's lattice and spin–orbit shift and the glass's ε∞, which are VASP's.", "check_against_measurements": {"summary": "This method failed its check, against internal photoemission from one group on 12 channels and photoemission from seven groups on silicon. Between channels, a change in the insulator's conduction edge over the channel's valence edge was 0.68 eV off (root mean square), where 0.5 was allowed and predicting no change gives 0.70. A change of insulator was 0.69 eV off for electrons, against 0.64, and 0.87 for holes, against 0.92. Without silica, both were about twice as far off as predicting no change. Against internal photoemission, the conduction edges of insulators other than silica lay 0.5 eV too low on silicon, on average, and 0.5 eV too high on germanium. Barriers for holes were 0.7 eV too high on average, and Al₂O₃'s and HfO₂'s on silicon 0.9 to 2.3 eV too high. Nine of the alloy channels weren't compared, SiGe among them. The channel's gap, which the barrier for electrons subtracts, is unchecked, as are the density, the permittivity and the bonds.", "properties": {}}, "caveats": ["The potential feels no long-range field, and it sets where the ions near the interface end up, and so the interface's dipole. Melting eight pairs again in r²SCAN moved their mean barriers by up to 0.7 eV, and the standard errors leave that out.", "A stack has a gap if r²SCAN gives it over 0.3 eV at its one k-point. The others are averaged in, and the mean is unsound if they are the majority.", "By our own rule, a cell is partly crystallised if its cations' strongest Bragg peak is over half a perfect crystal's. Glassy ones have 0.15 to 0.4 of it, and some lie between.", "The hybrid's gaps of these glasses can miss those of real films by about 2 eV either way. Silica's is 9.9 eV against a measured 8.9 (Afanas'ev and Stesmans, 2000)."], "this_stack": {"electron_barrier_ev": 3.426, "hole_barrier_ev": 2.571, "r2scan_gap_at_one_k_point_ev": 1.247}, "mean_of_all_stacks": {"electron_barrier_ev": 3.348, "hole_barrier_ev": 2.649, "percent_with_a_gap": 100.0}, "partly_crystallised": false, "strongest_bragg_peak_of_the_cations": 0.315, "mean_atom_of_the_channel_faces": {"bonds_to_insulator_anions": 2.375, "bonds_to_insulator_cations": 0.062, "bonds_along_the_face": 0.0, "share_with_under_four_bonds": 0.0}, "largest_force_left_ev_angstrom": 0.14, "quench_ps": 13.8, "structure_from_learned_potential": {"lattice_angstrom": [[12.219, 0.0, 0.0], [0.0, 12.219, 0.0], [0.0, 0.0, 31.665]], "sites_fractional": [["In", 0.9665, 0.9887, 0.4883], ["In", 0.2837, 0.2509, 0.4846], ["In", 0.9774, 0.4797, 0.469], ["In", 0.2812, 0.7631, 0.4896], ["In", 0.499, 0.0069, 0.4913], ["In", 0.7708, 0.2511, 0.4851], ["In", 0.5043, 0.4757, 0.47], ["In", 0.7436, 0.7798, 0.4941], ["As", 0.1368, 0.3649, 0.4362], ["As", 0.379, 0.1144, 0.4341], ["As", 0.1267, 0.8736, 0.4442], ["As", 0.3793, 0.6252, 0.4356], ["As", 0.6428, 0.3595, 0.4277], ["As", 0.8789, 0.1222, 0.4326], ["As", 0.6233, 0.883, 0.4368], ["As", 0.86, 0.6375, 0.4377], ["In", 0.0048, 0.2495, 0.3854], ["In", 0.243, 0.993, 0.3878], ["In", 0.0017, 0.7508, 0.3894], ["In", 0.2509, 0.5009, 0.3863], ["In", 0.4996, 0.2462, 0.3848], ["In", 0.7487, 0.9983, 0.3855], ["In", 0.5046, 0.7529, 0.3868], ["In", 0.7528, 0.505, 0.3849], ["As", 0.125, 0.125, 0.3376], ["As", 0.375, 0.375, 0.3376], ["As", 0.125, 0.625, 0.3376], ["As", 0.375, 0.875, 0.3376], ["As", 0.625, 0.125, 0.3376], ["As", 0.875, 0.375, 0.3376], ["As", 0.625, 0.625, 0.3376], ["As", 0.875, 0.875, 0.3376], ["In", 0.0, 0.0, 0.2894], ["In", 0.25, 0.25, 0.2894], ["In", 0.0, 0.5, 0.2894], ["In", 0.25, 0.75, 0.2894], ["In", 0.5, 0.0, 0.2894], ["In", 0.75, 0.25, 0.2894], ["In", 0.5, 0.5, 0.2894], ["In", 0.75, 0.75, 0.2894], ["As", 0.125, 0.375, 0.2412], ["As", 0.375, 0.125, 0.2412], ["As", 0.125, 0.875, 0.2412], ["As", 0.375, 0.625, 0.2412], ["As", 0.625, 0.375, 0.2412], ["As", 0.875, 0.125, 0.2412], ["As", 0.625, 0.875, 0.2412], ["As", 0.875, 0.625, 0.2412], ["In", 0.0, 0.25, 0.1929], ["In", 0.25, 0.0, 0.1929], ["In", 0.0, 0.75, 0.1929], ["In", 0.25, 0.5, 0.1929], ["In", 0.5, 0.25, 0.1929], ["In", 0.75, 0.0, 0.1929], ["In", 0.5, 0.75, 0.1929], ["In", 0.75, 0.5, 0.1929], ["As", 0.125, 0.125, 0.1447], ["As", 0.375, 0.375, 0.1447], ["As", 0.125, 0.625, 0.1447], ["As", 0.375, 0.875, 0.1447], ["As", 0.625, 0.125, 0.1447], ["As", 0.875, 0.375, 0.1447], ["As", 0.625, 0.625, 0.1447], ["As", 0.875, 0.875, 0.1447], ["In", 0.9935, 0.0046, 0.0965], ["In", 0.2526, 0.2519, 0.0965], ["In", 0.9897, 0.5081, 0.0959], ["In", 0.2474, 0.7547, 0.1007], ["In", 0.5083, 0.9926, 0.0937], ["In", 0.7546, 0.2447, 0.0972], ["In", 0.505, 0.4956, 0.0962], ["In", 0.7498, 0.747, 0.0909], ["As", 0.1198, 0.3817, 0.0514], ["As", 0.3956, 0.1368, 0.0491], ["As", 0.1221, 0.8729, 0.0525], ["As", 0.3887, 0.6475, 0.0571], ["As", 0.6321, 0.3641, 0.0497], ["As", 0.8695, 0.1222, 0.0428], ["As", 0.6203, 0.8653, 0.0361], ["As", 0.8816, 0.6263, 0.0387], ["In", 0.0012, 0.2558, 0.0011], ["In", 0.2333, 0.0298, 0.0194], ["In", 0.0369, 0.7474, 0.9927], ["In", 0.246, 0.529, 0.0191], ["In", 0.534, 0.2337, 0.9938], ["In", 0.7754, 0.9685, 0.9921], ["In", 0.4866, 0.7304, 0.9856], ["In", 0.7281, 0.5061, 0.9992], ["Hf", 0.6165, 0.5587, 0.5716], ["O", 0.435, 0.0613, 0.6598], ["Hf", 0.5055, 0.5007, 0.9382], ["Hf", 0.3234, 0.901, 0.8234], ["O", 0.3164, 0.1823, 0.915], ["Hf", 0.4271, 0.1366, 0.8737], ["O", 0.4191, 0.8566, 0.5123], ["O", 0.6413, 0.1672, 0.6183], ["Hf", 0.7228, 0.3036, 0.6389], ["Hf", 0.6034, 0.582, 0.7748], ["O", 0.6932, 0.4407, 0.9389], ["Hf", 0.5546, 0.1243, 0.6958], ["Hf", 0.3106, 0.1126, 0.7619], ["O", 0.8193, 0.8924, 0.6898], ["Hf", 0.4155, 0.4337, 0.8407], ["O", 0.0473, 0.0338, 0.909], ["O", 0.8929, 0.6081, 0.8116], ["O", 0.9067, 0.6609, 0.6926], ["O", 0.3633, 0.5351, 0.8889], ["O", 0.6509, 0.6227, 0.6359], ["Hf", 0.9797, 0.6637, 0.7582], ["O", 0.9055, 0.454, 0.8714], ["O", 0.1214, 0.21, 0.8683], ["O", 0.2897, 0.9475, 0.7621], ["Hf", 0.9442, 0.1484, 0.5793], ["O", 0.7966, 0.9831, 0.925], ["Hf", 0.249, 0.7866, 0.7292], ["O", 0.4206, 0.3448, 0.5015], ["Hf", 0.2082, 0.2815, 0.6925], ["Hf", 0.2439, 0.5304, 0.6778], ["O", 0.7349, 0.5009, 0.771], ["O", 0.2032, 0.6212, 0.6277], ["O", 0.237, 0.618, 0.7277], ["O", 0.0826, 0.7685, 0.721], ["O", 0.5555, 0.4593, 0.8755], ["O", 0.3111, 0.7463, 0.871], ["O", 0.473, 0.1267, 0.5419], ["O", 0.6985, 0.8868, 0.7787], ["O", 0.0435, 0.7474, 0.5555], ["O", 0.2438, 0.8993, 0.6793], ["Hf", 0.0568, 0.0474, 0.8439], ["Hf", 0.5808, 0.9813, 0.807], ["O", 0.2537, 0.4568, 0.8188], ["Hf", 0.9535, 0.8598, 0.5772], ["O", 0.5457, 0.9952, 0.7412], ["O", 0.328, 0.7797, 0.9539], ["O", 0.2747, 0.3822, 0.639], ["O", 0.4792, 0.6485, 0.5498], ["O", 0.0117, 0.9891, 0.6985], ["Hf", 0.1493, 0.0227, 0.6508], ["O", 0.6266, 0.6627, 0.8282], ["Hf", 0.6862, 0.3566, 0.8854], ["Hf", 0.9871, 0.6064, 0.8637], ["Hf", 0.8574, 0.0621, 0.673], ["O", 0.8724, 0.3757, 0.5061], ["Hf", 0.5294, 0.6652, 0.6797], ["O", 0.4788, 0.3514, 0.9546], ["O", 0.2095, 0.1885, 0.6359], ["O", 0.6354, 0.2271, 0.7503], ["O", 0.801, 0.2341, 0.9011], ["O", 0.8789, 0.7595, 0.6208], ["O", 0.8257, 0.4393, 0.6636], ["O", 0.4875, 0.8481, 0.8257], ["O", 0.6638, 0.7218, 0.548], ["O", 0.0894, 0.649, 0.808], ["O", 0.148, 0.5965, 0.8828], ["O", 0.2776, 0.7609, 0.7916], ["Hf", 0.508, 0.3515, 0.7365], ["Hf", 0.6932, 0.1017, 0.9047], ["Hf", 0.2446, 0.6257, 0.8277], ["O", 0.1624, 0.1264, 0.7966], ["Hf", 0.4506, 0.3942, 0.6417], ["Hf", 0.8322, 0.6017, 0.6381], ["O", 0.2676, 0.9879, 0.6077], ["O", 0.4754, 0.9523, 0.5953], ["O", 0.0011, 0.1106, 0.6358], ["O", 0.8289, 0.1208, 0.5315], ["O", 0.037, 0.2961, 0.5752], ["Hf", 0.2652, 0.6364, 0.9284], ["O", 0.8307, 0.2862, 0.591], ["O", 0.3633, 0.978, 0.8829], ["O", 0.5717, 0.0302, 0.8702], ["O", 0.4419, 0.464, 0.5809], ["Hf", 0.9617, 0.8171, 0.6795], ["O", 0.8217, 0.0368, 0.6072], ["O", 0.2601, 0.2068, 0.5477], ["Hf", 0.6906, 0.0851, 0.5663], ["O", 0.9771, 0.5386, 0.6108], ["O", 0.3648, 0.387, 0.7034], ["O", 0.8706, 0.3157, 0.7556], ["O", 0.5773, 0.5808, 0.9883], ["O", 0.8959, 0.8007, 0.7644], ["O", 0.1774, 0.9274, 0.8532], ["Hf", 0.9444, 0.3747, 0.704], ["Hf", 0.1614, 0.1508, 0.9308], ["O", 0.41, 0.7573, 0.609], ["O", 0.3584, 0.2727, 0.838], ["O", 0.8688, 0.8712, 0.52], ["O", 0.0237, 0.2701, 0.935], ["O", 0.6506, 0.2261, 0.5311], ["O", 0.5416, 0.5142, 0.7149], ["Hf", 0.1982, 0.3146, 0.5871], ["O", 0.5629, 0.8374, 0.6667], ["Hf", 0.3485, 0.6011, 0.5856], ["O", 0.9089, 0.8593, 0.9753], ["Hf", 0.1031, 0.6039, 0.573], ["Hf", 0.0471, 0.0953, 0.7447], ["O", 0.7656, 0.3284, 0.8274], ["O", 0.6032, 0.4527, 0.5243], ["O", 0.2, 0.1032, 0.7102], ["Hf", 0.9087, 0.4242, 0.5663], ["O", 0.4145, 0.0627, 0.8115], ["Hf", 0.9557, 0.2847, 0.875], ["O", 0.4303, 0.195, 0.733], ["O", 0.3565, 0.5451, 0.9673], ["O", 0.101, 0.8198, 0.9322], ["Hf", 0.1853, 0.3036, 0.8166], ["Hf", 0.5187, 0.3111, 0.551], ["O", 0.5229, 0.4229, 0.7919], ["Hf", 0.3956, 0.8866, 0.6499], ["O", 0.2462, 0.6711, 0.5426], ["O", 0.6309, 0.1197, 0.9612], ["O", 0.4281, 0.2606, 0.6042], ["O", 0.7841, 0.5307, 0.5784], ["O", 0.2394, 0.2791, 0.757], ["O", 0.391, 0.7583, 0.6967], ["O", 0.6262, 0.9507, 0.5372], ["O", 0.9265, 0.7291, 0.8933], ["O", 0.611, 0.4004, 0.6071], ["O", 0.8681, 0.0833, 0.7479], ["O", 0.9332, 0.1619, 0.8312], ["Hf", 0.8588, 0.9398, 0.7929], ["O", 0.6183, 0.7117, 0.731], ["O", 0.2163, 0.4702, 0.5673], ["Hf", 0.2478, 0.8883, 0.9157], ["O", 0.0174, 0.0146, 0.5523], ["O", 0.0165, 0.5169, 0.5308], ["O", 0.1143, 0.4221, 0.6875], ["O", 0.83, 0.2247, 0.6777], ["O", 0.0442, 0.2409, 0.7111], ["O", 0.5171, 0.6836, 0.9193], ["O", 0.5667, 0.299, 0.6777], ["O", 0.1429, 0.1632, 0.9939], ["O", 0.0464, 0.8897, 0.6305], ["O", 0.963, 0.4973, 0.7461], ["Hf", 0.5176, 0.8157, 0.5604], ["Hf", 0.4934, 0.7008, 0.8578], ["Hf", 0.8699, 0.4458, 0.7995], ["O", 0.0236, 0.9751, 0.7861], ["O", 0.4059, 0.5609, 0.6506], ["Hf", 0.3852, 0.0977, 0.5952], ["O", 0.1488, 0.6205, 0.9753], ["O", 0.4208, 0.5988, 0.814], ["O", 0.6917, 0.041, 0.6873], ["O", 0.9176, 0.9361, 0.8519], ["Hf", 0.9472, 0.8851, 0.9138], ["O", 0.579, 0.2328, 0.8834], ["Hf", 0.7727, 0.2018, 0.7827], ["O", 0.238, 0.0086, 0.9547], ["O", 0.0323, 0.362, 0.8201], ["O", 0.7276, 0.0663, 0.8162], ["Hf", 0.6618, 0.8824, 0.7147]]}, "structure_after_r2scan": {"lattice_angstrom": [[12.219, 0.0, 0.0], [0.0, 12.219, 0.0], [0.0, 0.0, 31.665]], "sites_fractional": [["In", 0.9579, 0.9978, 0.4899], ["In", 0.2818, 0.2505, 0.4862], ["In", 0.9741, 0.483, 0.4681], ["In", 0.2735, 0.7664, 0.4892], ["In", 0.4905, 0.0099, 0.4905], ["In", 0.7676, 0.257, 0.4813], ["In", 0.4984, 0.4755, 0.4734], ["In", 0.7345, 0.7874, 0.4951], ["As", 0.1356, 0.3676, 0.4374], ["As", 0.3745, 0.1173, 0.4333], ["As", 0.1207, 0.8783, 0.4449], ["As", 0.3766, 0.6259, 0.4371], ["As", 0.6371, 0.3682, 0.4273], ["As", 0.8779, 0.1248, 0.4309], ["As", 0.618, 0.8861, 0.4361], ["As", 0.8572, 0.6418, 0.4378], ["In", 0.0073, 0.2518, 0.3855], ["In", 0.2406, 0.9919, 0.388], ["In", 0.0012, 0.7516, 0.3899], ["In", 0.2513, 0.5014, 0.3869], ["In", 0.4996, 0.2476, 0.3851], ["In", 0.7481, 0.9975, 0.3854], ["In", 0.5027, 0.7507, 0.3873], ["In", 0.7539, 0.508, 0.3848], ["As", 0.125, 0.125, 0.3376], ["As", 0.375, 0.375, 0.3376], ["As", 0.125, 0.625, 0.3376], ["As", 0.375, 0.875, 0.3376], ["As", 0.625, 0.125, 0.3376], ["As", 0.875, 0.375, 0.3376], ["As", 0.625, 0.625, 0.3376], ["As", 0.875, 0.875, 0.3376], ["In", 0.0, 0.0, 0.2894], ["In", 0.25, 0.25, 0.2894], ["In", 0.0, 0.5, 0.2894], ["In", 0.25, 0.75, 0.2894], ["In", 0.5, 0.0, 0.2894], ["In", 0.75, 0.25, 0.2894], ["In", 0.5, 0.5, 0.2894], ["In", 0.75, 0.75, 0.2894], ["As", 0.125, 0.375, 0.2412], ["As", 0.375, 0.125, 0.2412], ["As", 0.125, 0.875, 0.2412], ["As", 0.375, 0.625, 0.2412], ["As", 0.625, 0.375, 0.2412], ["As", 0.875, 0.125, 0.2412], ["As", 0.625, 0.875, 0.2412], ["As", 0.875, 0.625, 0.2412], ["In", 0.0, 0.25, 0.1929], ["In", 0.25, 0.0, 0.1929], ["In", 0.0, 0.75, 0.1929], ["In", 0.25, 0.5, 0.1929], ["In", 0.5, 0.25, 0.1929], ["In", 0.75, 0.0, 0.1929], ["In", 0.5, 0.75, 0.1929], ["In", 0.75, 0.5, 0.1929], ["As", 0.125, 0.125, 0.1447], ["As", 0.375, 0.375, 0.1447], ["As", 0.125, 0.625, 0.1447], ["As", 0.375, 0.875, 0.1447], ["As", 0.625, 0.125, 0.1447], ["As", 0.875, 0.375, 0.1447], ["As", 0.625, 0.625, 0.1447], ["As", 0.875, 0.875, 0.1447], ["In", 0.9908, 0.0061, 0.0958], ["In", 0.25, 0.2539, 0.0963], ["In", 0.9865, 0.5111, 0.0957], ["In", 0.2455, 0.7567, 0.0998], ["In", 0.5045, 0.9952, 0.0936], ["In", 0.752, 0.247, 0.0968], ["In", 0.5018, 0.498, 0.0954], ["In", 0.746, 0.7495, 0.0902], ["As", 0.1144, 0.3821, 0.0514], ["As", 0.39, 0.1373, 0.0487], ["As", 0.117, 0.8735, 0.052], ["As", 0.3827, 0.6462, 0.0551], ["As", 0.6264, 0.3641, 0.0493], ["As", 0.8628, 0.1219, 0.0429], ["As", 0.6128, 0.8667, 0.0363], ["As", 0.8742, 0.6276, 0.0381], ["In", 0.992, 0.2583, 0.0018], ["In", 0.2255, 0.0325, 0.0187], ["In", 0.0253, 0.7526, 0.9922], ["In", 0.2364, 0.5298, 0.0178], ["In", 0.5294, 0.2309, 0.9935], ["In", 0.7613, 0.9759, 0.9909], ["In", 0.4774, 0.7349, 0.9849], ["In", 0.7165, 0.5093, 0.9986], ["Hf", 0.6066, 0.5622, 0.5725], ["O", 0.4233, 0.0648, 0.6599], ["Hf", 0.4923, 0.5024, 0.9389], ["Hf", 0.3071, 0.9044, 0.8227], ["O", 0.3036, 0.1886, 0.9156], ["Hf", 0.4117, 0.1408, 0.8735], ["O", 0.4097, 0.8601, 0.5118], ["O", 0.624, 0.1923, 0.6045], ["Hf", 0.7109, 0.31, 0.6379], ["Hf", 0.5828, 0.5896, 0.7746], ["O", 0.6807, 0.4477, 0.9378], ["Hf", 0.5355, 0.1257, 0.6996], ["Hf", 0.2927, 0.1181, 0.7626], ["O", 0.8024, 0.8986, 0.6889], ["Hf", 0.3989, 0.4389, 0.8388], ["O", 0.0352, 0.0352, 0.9094], ["O", 0.8775, 0.6135, 0.8112], ["O", 0.8918, 0.6663, 0.6924], ["O", 0.3519, 0.5538, 0.8843], ["O", 0.6403, 0.6304, 0.6358], ["Hf", 0.9645, 0.668, 0.7578], ["O", 0.8934, 0.4587, 0.8716], ["O", 0.1063, 0.2138, 0.8687], ["O", 0.2728, 0.9532, 0.762], ["Hf", 0.9332, 0.1563, 0.5797], ["O", 0.7831, 0.9825, 0.9238], ["Hf", 0.2343, 0.7923, 0.7284], ["O", 0.4174, 0.3431, 0.5039], ["Hf", 0.1922, 0.2875, 0.6926], ["Hf", 0.2309, 0.5351, 0.6772], ["O", 0.7151, 0.5077, 0.7721], ["O", 0.1921, 0.6256, 0.6269], ["O", 0.2211, 0.6232, 0.727], ["O", 0.0678, 0.7737, 0.7209], ["O", 0.534, 0.453, 0.8767], ["O", 0.2949, 0.7555, 0.8701], ["O", 0.4632, 0.1276, 0.5414], ["O", 0.6835, 0.8932, 0.7787], ["O", 0.0389, 0.7531, 0.5548], ["O", 0.2299, 0.9054, 0.6791], ["Hf", 0.0418, 0.0511, 0.8441], ["Hf", 0.5642, 0.9826, 0.8082], ["O", 0.2358, 0.4613, 0.8194], ["Hf", 0.9478, 0.8625, 0.577], ["O", 0.5297, 0.9968, 0.742], ["O", 0.3132, 0.783, 0.9535], ["O", 0.2607, 0.3872, 0.6393], ["O", 0.4702, 0.6513, 0.5484], ["O", 0.995, 0.9937, 0.6987], ["Hf", 0.136, 0.0285, 0.6508], ["O", 0.608, 0.6634, 0.8294], ["Hf", 0.6706, 0.3573, 0.8859], ["Hf", 0.972, 0.6106, 0.8632], ["Hf", 0.84, 0.0677, 0.6721], ["O", 0.8667, 0.3808, 0.5045], ["Hf", 0.515, 0.6705, 0.6784], ["O", 0.472, 0.3545, 0.9577], ["O", 0.1922, 0.1945, 0.6361], ["O", 0.6188, 0.2281, 0.7524], ["O", 0.7863, 0.2369, 0.901], ["O", 0.8691, 0.7648, 0.62], ["O", 0.8137, 0.4447, 0.6628], ["O", 0.4713, 0.8501, 0.8263], ["O", 0.6553, 0.7262, 0.5484], ["O", 0.0738, 0.6536, 0.8079], ["O", 0.133, 0.6027, 0.8826], ["O", 0.2616, 0.7657, 0.7908], ["Hf", 0.4949, 0.357, 0.7355], ["Hf", 0.6813, 0.1012, 0.9023], ["Hf", 0.2293, 0.6305, 0.827], ["O", 0.1459, 0.1319, 0.7969], ["Hf", 0.4369, 0.397, 0.6412], ["Hf", 0.8216, 0.6071, 0.6373], ["O", 0.2555, 0.9932, 0.6081], ["O", 0.4621, 0.9543, 0.5943], ["O", 0.9858, 0.1155, 0.6363], ["O", 0.8253, 0.1271, 0.5295], ["O", 0.0277, 0.3013, 0.5746], ["Hf", 0.249, 0.6418, 0.9277], ["O", 0.8218, 0.2949, 0.5906], ["O", 0.3442, 0.9855, 0.882], ["O", 0.554, 0.0298, 0.8715], ["O", 0.4318, 0.4679, 0.5813], ["Hf", 0.9467, 0.8235, 0.6798], ["O", 0.8036, 0.0521, 0.6069], ["O", 0.2491, 0.2043, 0.5484], ["Hf", 0.6828, 0.0894, 0.561], ["O", 0.9666, 0.5441, 0.6095], ["O", 0.3513, 0.391, 0.7036], ["O", 0.8508, 0.3209, 0.7555], ["O", 0.5641, 0.5815, 0.989], ["O", 0.8813, 0.8064, 0.7632], ["O", 0.1611, 0.931, 0.8524], ["Hf", 0.9288, 0.3793, 0.7044], ["Hf", 0.1489, 0.1546, 0.9309], ["O", 0.4034, 0.7579, 0.6094], ["O", 0.3425, 0.277, 0.8378], ["O", 0.86, 0.8788, 0.5207], ["O", 0.0104, 0.2729, 0.9355], ["O", 0.6386, 0.219, 0.5212], ["O", 0.5277, 0.5188, 0.714], ["Hf", 0.189, 0.3174, 0.5866], ["O", 0.5478, 0.8434, 0.6667], ["Hf", 0.3399, 0.6043, 0.585], ["O", 0.8974, 0.8664, 0.9759], ["Hf", 0.0951, 0.6074, 0.5722], ["Hf", 0.0303, 0.1004, 0.7444], ["O", 0.7489, 0.3335, 0.8281], ["O", 0.5989, 0.4496, 0.5269], ["O", 0.184, 0.1089, 0.7104], ["Hf", 0.8993, 0.4304, 0.565], ["O", 0.4015, 0.0665, 0.811], ["Hf", 0.9413, 0.2891, 0.8751], ["O", 0.4124, 0.2019, 0.7344], ["O", 0.3379, 0.5396, 0.9636], ["O", 0.088, 0.821, 0.932], ["Hf", 0.1684, 0.3085, 0.8165], ["Hf", 0.5201, 0.3051, 0.5526], ["O", 0.5061, 0.4269, 0.7911], ["Hf", 0.3814, 0.8909, 0.6488], ["O", 0.2383, 0.6737, 0.5416], ["O", 0.6282, 0.1158, 0.9616], ["O", 0.4135, 0.2645, 0.6035], ["O", 0.7735, 0.5351, 0.5778], ["O", 0.2218, 0.2849, 0.757], ["O", 0.3761, 0.763, 0.6961], ["O", 0.6174, 0.9508, 0.5356], ["O", 0.9116, 0.7302, 0.8948], ["O", 0.599, 0.4124, 0.6106], ["O", 0.85, 0.0872, 0.7489], ["O", 0.9166, 0.166, 0.8317], ["Hf", 0.8442, 0.9435, 0.7929], ["O", 0.6009, 0.7186, 0.7309], ["O", 0.2068, 0.4731, 0.5669], ["Hf", 0.2327, 0.892, 0.9148], ["O", 0.0082, 0.0205, 0.5539], ["O", 0.0085, 0.5227, 0.5298], ["O", 0.0989, 0.4273, 0.6875], ["O", 0.8123, 0.2293, 0.6777], ["O", 0.0272, 0.246, 0.7119], ["O", 0.5041, 0.6858, 0.9201], ["O", 0.555, 0.2972, 0.6774], ["O", 0.1332, 0.1664, 0.9943], ["O", 0.0338, 0.896, 0.631], ["O", 0.9457, 0.5019, 0.7461], ["Hf", 0.508, 0.8183, 0.5598], ["Hf", 0.4736, 0.7009, 0.8585], ["Hf", 0.8509, 0.4517, 0.7989], ["O", 0.0076, 0.9815, 0.7863], ["O", 0.392, 0.5642, 0.6508], ["Hf", 0.3748, 0.1008, 0.5944], ["O", 0.137, 0.6235, 0.9762], ["O", 0.4055, 0.6035, 0.8107], ["O", 0.6731, 0.0495, 0.6851], ["O", 0.9039, 0.9384, 0.852], ["Hf", 0.933, 0.8875, 0.9137], ["O", 0.5651, 0.2314, 0.8856], ["Hf", 0.7576, 0.2049, 0.7841], ["O", 0.2255, 0.012, 0.9544], ["O", 0.0153, 0.3638, 0.8195], ["O", 0.7112, 0.0709, 0.8196], ["Hf", 0.6468, 0.8871, 0.7143]]}, "definitions": "The barrier for holes is the channel's valence edge less the insulator's, and that for electrons is the insulator's conduction edge less the channel's. By our own rule, the glass's valence edge passes over one filled level for every 20 anions, which in oxides usually puts it 0.2 to 0.7 eV under the highest, and with nitrogen can put it further. Its conduction edge passes over up to as many empty levels that are spread over fewer than ten atoms.", "run_times": ["r²SCAN and HSE06 on the channel's crystal in our DFT code (8 atoms): 52 s on 16 vCPUs (AMD EPYC).", "melt, quench and vibrations of the glass with PET-MAD, 6 runs (99 atoms): 858 to 1,550 s each on 4 vCPUs (AMD EPYC, Intel Xeon).", "r²SCAN relaxation of the glass in our DFT code, 6 runs (99 atoms): 121 to 575 s each on 16 vCPUs (AMD EPYC, Intel Xeon).", "levels of the glass in our DFT code, once with HSE06 and twice with dielectric-dependent PBE0, 6 runs (99 atoms): 457 to 883 s each on 16 vCPUs (AMD EPYC, Intel Xeon).", "melt and quench of the insulator on the channel with PET-MAD, 10 runs (250 atoms): 777 to 1,558 s each on 16 vCPUs (AMD EPYC, Intel Xeon).", "r²SCAN relaxation of the stack in our DFT code, 10 runs (250 atoms): 407 to 1,021 s each on 16 vCPUs (AMD EPYC, Intel Xeon)."]}